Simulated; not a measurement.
{"formula": "Ag2GaAlS4", "space_group": "I-4", "property": "Seebeck coefficient against doping and temperature", "of": {"carriers": "holes"}, "method": {"name": "Boltzmann equation at a constant relaxation time, on HSE06's bands with spin–orbit coupling, as our own script fitted them to its levels and r²SCAN's", "program": "The DFT code and BoltzTraP2 26.3.1"}, "notes": ["BoltzTraP2 interpolated the bands from 223 k-points that symmetry leaves distinct, and misses further points near the edges by about 1 meV.", "Each mass is that of one parabolic band with as many holes and the same conductivity or Seebeck coefficient.", "The values without an axis are for grains of all orientations side by side.", "While one sign of carrier conducts, the coefficient depends on how the relaxation time changes with energy, and not on its length. The second set of values has scattering in proportion to the density of states, which in doped crystals missed measurements by more, nearly always falling short, and sometimes had the wrong sign.", "Doping only moves the Fermi level in the static crystal's bands, which is crude at 10²¹ per cm³. Phonon drag and polarons are left out, and whether the crystal can be so doped or so heated isn't calculated.", "The remaining notes are on the crystal's structure and ground state.", "r²SCAN puts Cu's and Ag's filled d levels too high, so such a compound's gap is typically 0.6 to 1.1 eV too narrow, and can close."], "caution": "Some of these results are doubtful; see the notes after them.", "values": {"net_doping_per_cm3": [1e+18, 1e+19, 1e+20, 1e+21], "seebeck_coefficient_microvolt_per_K": {"300 K": [653, 457, 280, 136], "600 K": [770, 572, 375, 185], "900 K": [805, 606, 408, 211]}, "seebeck_coefficient_with_scattering_by_density_of_states_microvolt_per_K": {"300 K": [486, 291, 120, 56], "600 K": [657, 460, 269, 127], "900 K": [740, 542, 347, 172]}, "seebeck_coefficient_by_axis_microvolt_per_K": {"a": {"300 K": [684, 488, 303, 143], "600 K": [781, 583, 385, 191], "900 K": [811, 613, 415, 216]}, "c": {"300 K": [603, 409, 239, 116], "600 K": [742, 544, 349, 166], "900 K": [786, 587, 390, 195]}}, "conductivity_over_relaxation_time_1e18_per_ohm_m_s": {"300 K": [0.02, 0.2, 1.9, 16], "600 K": [0.014, 0.14, 1.4, 13], "900 K": [0.012, 0.12, 1.1, 11]}, "conductivity_over_relaxation_time_by_axis_1e18_per_ohm_m_s": {"a": {"300 K": [0.018, 0.18, 1.8, 17], "600 K": [0.015, 0.15, 1.5, 14], "900 K": [0.013, 0.13, 1.3, 12]}, "c": {"300 K": [0.024, 0.23, 2.0, 13], "600 K": [0.012, 0.12, 1.2, 9.9], "900 K": [0.009, 0.09, 0.89, 7.9]}}, "fermi_level_below_the_valence_band_top_eV": {"300 K": [-0.11, -0.05, 0.01, 0.1], "600 K": [-0.31, -0.2, -0.07, 0.06], "900 K": [-0.54, -0.36, -0.18, 0.01]}, "conductivity_mass_in_electron_masses": {"300 K": [1.4, 1.4, 1.5, 1.8], "600 K": [2.0, 2.0, 2.0, 2.2], "900 K": [2.4, 2.4, 2.5, 2.6]}, "seebeck_mass_in_electron_masses": {"300 K": [3.4, 3.5, 4.0, 5.3], "600 K": [4.3, 4.3, 4.3, 4.2], "900 K": [3.7, 3.7, 3.7, 3.5]}, "highest_power_factor_over_relaxation_time_1e10_W_per_m_K2_s": {"300 K": 29, "600 K": 44, "900 K": 48}, "doping_at_that_power_factor_per_cm3": {"300 K": 9e+20, "600 K": 1e+21, "900 K": 1e+21}, "seebeck_coefficient_at_that_power_factor_microvolt_per_K": {"300 K": 143, "600 K": 185, "900 K": 211}, "gap_of_these_bands_eV": 2.7}, "structure": {"cell": {"a": 5.745, "c": 10.36}, "sites": [["Ag", "2a", 0, 0, 0], ["Ag", "2c", 0, 0.5, 0.25], ["Ga", "2b", 0, 0, 0.5], ["Al", "2d", 0, 0.5, 0.75], ["S", "8g", 0.2078, 0.2514, 0.6262]], "relaxed_in": "r²SCAN", "starting_structure": "a calculated one from the Open Quantum Materials Database"}, "ground_state": {"method": "r²SCAN", "program": "dft", "energy_above_hull_meV_per_atom": 1, "magnetic_order": "none"}, "notes_on_the_results": {"notes": ["The bands are r²SCAN's, corrected by a fit to HSE06's own levels at 52 k-points. Near the edges the fit misses a point that is left out of it by about 1 meV, on average.", "The bands have a gap of 2.70 eV, against a gap of 2.03 eV in r²SCAN with spin–orbit coupling.", "Within 0.3 eV of their top, the valence bands have maxima at Γ (one valley), at a point near k = (0.57, 0.01, 0) (4 valleys, 0.09 eV lower) and at Γ (one valley, shared by 2 bands, 0.26 eV lower). Here k is in the reciprocal axes of the conventional cell. Valleys with a barrier of under 15 meV between them count as one.", "The highest power factor is sought among the dopings of 10¹⁷ to 10²¹ per cm³ that give the coefficient the carriers' own sign, and leave the Fermi level within 0.5 eV of the gap. At 600 and 900 K it is still rising at one of those limits."], "on_the_method": {"known_error": "In our only tests with gaps over 1 eV in r²SCAN, on three oxides and TiCoSb, whose gaps reach 2.2 eV, it fell short of all 14 measured coefficients, typically by a third."}}, "run_times": {"this_property": ["r²SCAN+SOC single point with band energies, 4 runs (8 atoms, 4×4×4 k-mesh): from 14 s (bands at 39 k-points) to 27 s (bands at 119 k-points) on 16 vCPUs (AMD EPYC), summing to 71 s.", "r²SCAN+SOC single point with band energies, 2 runs (8 atoms, 4×4×4 k-mesh): 11 s (bands at 4 k-points) and 20 s (bands at 6 k-points) on 4 vCPUs (AMD EPYC).", "Gaussian-process model of a hybrid's correction to the bands, 3 runs: 1 to 2 s each on 4 vCPUs (AMD EPYC), summing to 4 s.", "HSE06+SOC single point with band energies, 2 runs (8 atoms, 3×3×3 k-mesh, light settings): 1.7 min (bands at 20 k-points) and 2.4 min (bands at 26 k-points) on 16 vCPUs (AMD EPYC).", "BoltzTraP2, band interpolation and Boltzmann transport (8 atoms, 14 bands, 223 irreducible k-points): 8 s on 4 vCPUs (AMD EPYC).", "BoltzTraP2, band interpolation and search for valleys (8 atoms, 14 bands, 223 irreducible k-points): 3 s on 4 vCPUs (AMD EPYC).", "Together these used 88 vCPU-minutes."]}}